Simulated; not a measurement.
{"formula": "GeSe2", "space_group": "Fdd2", "property": "band gap under pressure", "method": {"name": "r²SCAN+rVV10, from cells of slightly less and more volume with the shape and atoms relaxed, at 0 K", "program": "dft", "known_error": "In our tests of r²SCAN on nine mostly stiff crystals without moments, the gap's dE/d ln V was on average 1.0 eV from the measured one and its dE/dP 7 meV per GPa, though a soft crystal's error per GPa can be many times that."}, "notes": ["The remaining notes are on the crystal's structure and ground state.", "The gap in r²SCAN+rVV10 is typically 20 to 30% too narrow, by our tests."], "caution": "Some of these results are doubtful; see the notes after them.", "values": {"gap_slope_with_pressure_meV_per_GPa": -16.3, "gap_slope_with_log_volume_eV": 0.32, "least_direct_gap_slope_with_log_volume_eV": 0.49, "hydrostatic_bulk_modulus_GPa": 19.5}, "structure": {"cell": {"a": 12.382, "b": 23.671, "c": 7.163}, "sites": [["Ge", "8a", 0, 0, 0], ["Ge", "16b", 0.1235, 0.1383, -0.0163], ["Se", "16b", 0.0484, 0.0746, 0.2051], ["Se", "16b", 0.0579, 0.1288, 0.6748], ["Se", "16b", 0.0866, 0.2306, 0.0891]], "relaxed_in": "r²SCAN+rVV10", "starting_structure": "a calculated one from the Materials Project"}, "ground_state": {"method": "r²SCAN+rVV10", "program": "dft", "energy_above_hull_meV_per_atom": 11, "band_gap_eV": 1.83, "magnetic_order": "none"}, "notes_on_the_results": {"notes": ["With 2% less and more volume (steps of 0.02 in ln V), and the shape and atoms relaxed, the pressure changes by +0.43 and −0.35 GPa, which is a bulk modulus of 19.5 GPa. Each 1% of volume changes a by 0.15%, b by 0.22% and c by 0.63%.", "The r²SCAN+rVV10 gap changes by −5 meV when squeezed and by +7 meV when stretched, so dE/d ln V is 0.32 eV and dE/dP is −16.3 meV per GPa.", "The least direct gap changes by −9 meV when squeezed and by +10 meV when stretched, so its dE/d ln V is 0.49 eV and its dE/dP is −24.9 meV per GPa.", "A slope of under 1 eV in the volume is within the method's error, so even its sign is unsure.", "The remaining notes are on the crystal's structure and ground state.", "The crystal lies 11 meV per atom above another structure of this formula, one from the Materials Project in space group I-42d."]}, "run_times": {"this_property": ["r²SCAN+rVV10 relaxation in a fixed cell, 8 runs (18 atoms, 81 k-points): from 24 s (1 step) to 63 s (5 steps) on 16 vCPUs, summing to 5.9 min.", "r²SCAN+rVV10 single point with band energies, 3 runs (18 atoms, bands at 26 k-points): from 15 s (20 k-points) to 17 s (21 k-points) on 16 vCPUs (AMD EPYC), summing to 48 s.", "Together these used 1.8 vCPU-hours."]}}